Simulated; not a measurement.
{"material": "amorphous Co₃₈Ni₃₃B₂₉", "nominal_atomic_percent": {"B": 29.0, "Co": 38.0, "Ni": 33.0}, "how_its_cells_were_made": "The learned potential PET-OMat-S 1.0 cooled 4 melts of about 100 atoms (starting temperature 2500 to 2600 K) at 68 to 72 K/ps, with its pressure corrected to DFT's, to 45% of their starting temperature, and then to 300 K in a few ps. VASP, in r²SCAN at one k-point, with collinear spin from a ferromagnetic start, then relaxed each glass's atoms and volume at 0 K. So fast a quench leaves more disorder than a real glass has, and the composition may really crystallise or unmix.", "cell": "Number 2 of 4. One cell's values scatter about the glass's.", "atoms_in_the_cell": {"B": 29, "Co": 39, "Ni": 33}, "structure": {"method": "A learned potential's quench, relaxed in r²SCAN by VASP.", "cubic_cell_side_angstrom": 9.792, "positions_angstrom": {"B": [[1.24, 3.78, 8.81], [9.54, 1.98, 0.62], [1.53, 1.97, 6.59], [6.5, 0.27, 0.56], [3.45, 8.68, 6.01], [7.29, 4.23, 3.61], [6.18, 3.66, 6.65], [3.26, 8.77, 2.62], [9.2, 1.78, 3.93], [4.84, 8.79, 3.54], [6.64, 6.71, 2.27], [9.78, 6.23, 1.35], [6.39, 3.02, 2.65], [0.31, 4.83, 5.8], [4.91, 5.98, 4.37], [2.67, 6.33, 8.45], [6.55, 9.22, 6.58], [1.48, 4.1, 4.64], [0.58, 8.51, 8.86], [5.0, 4.73, 0.28], [4.58, 1.7, 5.31], [9.54, 8.97, 5.7], [3.4, 0.2, 8.84], [3.61, 5.72, 3.13], [8.67, 9.01, 2.23], [3.65, 5.01, 7.21], [8.25, 6.35, 7.3], [3.3, 1.45, 0.42], [1.81, 9.14, 1.73]], "Co": [[2.91, 7.83, 0.29], [3.12, 3.71, 2.9], [9.03, 7.19, 3.23], [0.25, 8.15, 1.04], [4.8, 9.0, 7.52], [2.73, 2.47, 4.91], [1.96, 6.97, 2.23], [5.49, 4.96, 2.48], [7.78, 2.76, 7.51], [1.02, 2.66, 3.27], [1.62, 0.31, 9.79], [7.23, 0.98, 2.34], [1.85, 4.02, 6.83], [0.14, 0.75, 2.14], [6.05, 0.3, 4.75], [9.46, 4.68, 7.72], [5.47, 5.62, 6.44], [5.31, 7.85, 5.42], [3.32, 7.43, 4.2], [6.61, 7.42, 7.85], [4.6, 6.24, 8.66], [0.99, 8.66, 3.53], [9.34, 6.67, 5.66], [2.46, 8.49, 7.97], [8.53, 2.96, 2.27], [5.88, 1.49, 6.86], [6.33, 6.27, 0.41], [2.51, 2.07, 8.41], [8.53, 9.73, 4.07], [5.22, 8.39, 9.69], [7.63, 8.07, 5.44], [7.45, 8.31, 0.82], [4.57, 2.88, 1.16], [5.52, 3.27, 8.61], [8.21, 0.69, 6.36], [6.79, 3.9, 0.73], [9.15, 4.02, 0.2], [0.87, 6.74, 7.65], [1.27, 5.6, 9.7]], "Ni": [[2.68, 1.08, 2.28], [4.88, 1.96, 3.38], [3.37, 5.39, 1.16], [0.77, 0.22, 7.33], [3.44, 0.09, 4.39], [3.28, 6.78, 6.56], [7.44, 2.37, 4.54], [0.97, 4.77, 2.23], [3.25, 4.2, 8.94], [9.21, 4.63, 4.02], [0.91, 0.8, 4.96], [8.09, 5.4, 1.97], [7.76, 4.66, 5.94], [1.37, 6.09, 4.38], [5.06, 1.09, 9.26], [6.91, 6.13, 4.19], [7.57, 1.93, 9.77], [9.67, 2.83, 5.76], [4.92, 0.11, 1.84], [7.03, 9.74, 8.45], [0.09, 2.2, 8.44], [8.72, 6.53, 9.37], [8.83, 8.34, 7.55], [1.68, 2.86, 0.81], [4.68, 7.3, 2.13], [3.23, 0.79, 6.64], [4.17, 3.17, 6.69], [6.74, 8.42, 3.13], [5.54, 3.89, 4.7], [3.35, 4.94, 5.07], [9.03, 0.1, 9.62], [1.53, 8.2, 5.74], [7.07, 5.04, 8.29]]}}, "density": {"method": "The volume that VASP's r²SCAN gave after the learned potential's quench.", "known_error": "Against 31 measured amorphous metals it was 3% high on average, and its root-mean-square error in a change was 9%.", "g_per_cm3": 8.05}}